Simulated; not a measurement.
{"formula": "Sr2Pt7Al12", "space_group": "P-6", "property": "orbital make-up of the electronic states", "method": {"name": "r²SCAN, with Löwdin's projections of the states", "program": "our DFT code", "known_error": "In our tests on 61 crystals, our DFT code and VASP agreed within 0.05 eV on a centre and 1 point on a share nine times in ten, but another choice of orbitals often changes a share by 10 to 60% of itself, and typically moves a centre by 0.1 eV, or by 0.3 for an early metal's d and 0.7 for a metal's p."}, "notes": ["Our DFT code projects the states on free atoms' orbitals, made orthogonal by Löwdin's method, and our own script averages over energy, so counts and shares are approximate.", "A shell's centre is the mean energy of the middle 80% of its filled states, over all its element's atoms, and its marks are the means around their 10% and 90% points. Its count includes its share of the bonds, so a formally empty shell has one too.", "Energies are from the Fermi level, and states are counted down to −12 eV, or −17 for Al 3p. A shell may have gaps between its marks, so its centre is a mean and needn't be a level. Weight in a distant band can pull a mark far out, and the centre too.", "Densities of states are of both spins, and are converged to about 5%, except beside narrow peaks and in dips. Those at the Fermi level are averaged over about 0.1 eV, so beside a steep edge they take in its tail.", "The rest of the states lies in shells that aren't named, such as most elements' outer s, or in no orbital, as between the atoms. Most metals' empty p shells aren't projected on, so their neighbours' counts and shares take in part of that weight.", "The empty d shell of Sr is projected on for the shares, and not for the counts.", "The d shell of Sr is wide enough to take in part of the neighbours' states, so its weight at the Fermi level can be too high.", "These states are calculated without spin–orbit coupling, which would split Pt 5d."], "values": {"filled_shells": {"Pt 5d": {"electrons_per_atom": 9.1, "centre_eV": -4.17, "lower_mark_eV": -5.8, "upper_mark_eV": -2.5}, "Al 3p": {"electrons_per_atom": 2.2, "centre_eV": -3.9, "lower_mark_eV": -8.0, "upper_mark_eV": -0.6}}, "states_at_the_fermi_level_per_eV_per_atom": 0.34, "mean_states_per_eV_per_atom_in_ranges_from_the_fermi_level": {"−1.5 to 0 eV": 0.37, "−0.3 to 0 eV": 0.35, "0 to 0.3 eV": 0.26, "0 to 1.5 eV": 0.25}, "shares_at_the_fermi_level_percent": {"Al 3p": 57, "Pt 5d": 18, "Sr 4d": 10, "the rest": 15}, "states_at_the_fermi_level_per_eV_per_atom_of_its_element": {"Sr 4d": 0.35, "Pt 5d": 0.18, "Al 3p": 0.34}}, "structure": {"cell": {"a": 10.008, "c": 4.183}, "sites": [["Sr", "1a", 0, 0, 0], ["Sr", "1d", "1/3", "2/3", 0.5], ["Pt", "1e", "2/3", "1/3", 0], ["Pt", "3j", 0.0247, 0.447, 0], ["Pt", "3k", 0.2519, 0.2405, 0.5], ["Al", "3j", 0.1415, 0.7536, 0], ["Al", "3j", 0.3792, 0.2053, 0], ["Al", "3k", 0.0194, 0.2802, 0.5], ["Al", "3k", 0.5414, 0.4178, 0.5]], "relaxed_in": "r²SCAN", "starting_structure": "a calculated one from the Alexandria database"}, "ground_state": {"method": "r²SCAN", "program": "our DFT code", "energy_above_hull_meV_per_atom": 14, "magnetic_order": "none"}, "notes_on_the_results": {"notes": ["Within 1.5 eV of the Fermi level the density of states, per eV and atom and averaged over about 0.1 eV, is highest (0.43) at −0.35 eV. Within 1.5 eV of the Fermi level it is lowest (0.17) at +0.40 eV."]}, "run_times": {"this_property": ["Our DFT code, r²SCAN single point with density of states, 2 runs (21 atoms, 144 k-points, 1,024-point k-mesh for the density of states): 58 to 67 s each on 16 vCPUs (AMD EPYC).", "Of these, the runs added for the analysis of the shells (methods run: r²SCAN) used 15 vCPU-minutes.", "Of these, the runs added for the analysis of the Fermi level (methods run: r²SCAN) used 18 vCPU-minutes.", "A calculation may also rest on runs that weren't added for it."]}}